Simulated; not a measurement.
{"formula": "Y2ScCrS6", "space_group": "P2_1/c", "property": "infrared spectrum", "method": {"name": "r²SCAN, from the harmonic vibrations at Γ and the Born charges, with those charges from Berry phases, and with the electronic permittivity in PBEsol+U (U = 2.8 eV on Cr)", "program": "dft", "known_error": "In our tests of r²SCAN on 200 measured infrared and Raman lines of 41 crystals, half of the frequencies were within 1.6% and nine in ten within 7%, soft ones worst, but no intensity was compared with a measurement; none of those tests was on a magnet."}, "notes": ["By symmetry, the optical modes are 12Ag + 12Bg, seen in Raman spectra alone; and 17Au + 16Bu, seen in infrared spectra alone.", "Only a few kinds of bond are examined in naming a mode's motion, so it may also stretch others.", "The magnetic order has less symmetry than the atoms, and the modes are averaged over its domains, so any splitting that it causes is left out.", "The lines are at their harmonic, transverse frequencies. Stability away from Γ wasn't calculated. Intensities are areas, averaged over directions and for a mole of the formula as it's written. A relative one has the largest as 100, and is null where symmetry forbids the line. Brackets give the direction of the field that is absorbed. Only the main shares of the kinetic energy are given.", "The remaining notes are on the crystal's structure and ground state.", "r²SCAN can choose the wrong magnetic order, or give one to a crystal that really has none."], "caution": "Some of these results are doubtful; see the notes after them.", "values": {"infrared_active_lines": 33, "strongest_line_cm-1": 253, "its_intensity_km_per_mol": 995, "total_intensity_km_per_mol": 6736, "highest_polar_longitudinal_frequency_cm-1": 377, "lines": [{"frequency_cm-1": 42, "symmetry": "Au (∥ b)", "relative_intensity": 0, "raman_active": false, "kinetic_energy": "Y 48%, S 41%"}, {"frequency_cm-1": 89, "symmetry": "Bg", "relative_intensity": null, "raman_active": true, "kinetic_energy": "Y 81%, S 19%"}, {"frequency_cm-1": 94, "symmetry": "Bg", "relative_intensity": null, "raman_active": true, "kinetic_energy": "Y 60%, S 40%"}, {"frequency_cm-1": 100, "symmetry": "Ag", "relative_intensity": null, "raman_active": true, "kinetic_energy": "Y 82%, S 18%"}, {"frequency_cm-1": 104, "symmetry": "Au (∥ b)", "relative_intensity": 0, "raman_active": false, "kinetic_energy": "Y 67%, S 18%"}, {"frequency_cm-1": 108, "symmetry": "Ag", "relative_intensity": null, "raman_active": true, "kinetic_energy": "Y 90%"}, {"frequency_cm-1": 109, "symmetry": "Bu (⊥ b)", "relative_intensity": 6, "raman_active": false, "kinetic_energy": "Y 52%, S 32%"}, {"frequency_cm-1": 119, "symmetry": "Bu (⊥ b)", "relative_intensity": 14, "raman_active": false, "kinetic_energy": "S 49%, Sc 21%, Cr 17%"}, {"frequency_cm-1": 125, "symmetry": "Ag", "relative_intensity": null, "raman_active": true, "kinetic_energy": "Y 81%, S 19%"}, {"frequency_cm-1": 127, "symmetry": "Au (∥ b)", "relative_intensity": 0, "raman_active": false, "kinetic_energy": "Y 34%, S 23%, Cr 23%"}, {"frequency_cm-1": 131, "symmetry": "Bu (⊥ b)", "relative_intensity": 11, "raman_active": false, "kinetic_energy": "Y 45%, Sc 27%"}, {"frequency_cm-1": 139, "symmetry": "Bu (⊥ b)", "relative_intensity": 19, "raman_active": false, "kinetic_energy": "Y 55%, Cr 18%, S 17%"}, {"frequency_cm-1": 143, "symmetry": "Au (∥ b)", "relative_intensity": 0, "raman_active": false, "kinetic_energy": "Cr 31%, S 29%, Sc 28%"}, {"frequency_cm-1": 154, "symmetry": "Bg", "relative_intensity": null, "raman_active": true, "kinetic_energy": "Y 73%, S 27%"}, {"frequency_cm-1": 158, "symmetry": "Au (∥ b)", "relative_intensity": 3, "raman_active": false, "kinetic_energy": "S 33%, Cr 26%, Y 26%"}, {"frequency_cm-1": 164, "symmetry": "Au (∥ b)", "relative_intensity": 2, "raman_active": false, "kinetic_energy": "S 67%"}, {"frequency_cm-1": 174, "symmetry": "Au (∥ b)", "relative_intensity": 15, "raman_active": false, "kinetic_energy": "S 64%, Y 19%"}, {"frequency_cm-1": 180, "symmetry": "Ag", "relative_intensity": null, "raman_active": true, "kinetic_energy": "S 81%, Y 19%"}, {"frequency_cm-1": 184, "symmetry": "Bu (⊥ b)", "relative_intensity": 27, "raman_active": false, "kinetic_energy": "S 87%"}, {"frequency_cm-1": 185, "symmetry": "Ag", "relative_intensity": null, "raman_active": true, "kinetic_energy": "S 96%"}, {"frequency_cm-1": 187, "symmetry": "Bg", "relative_intensity": null, "raman_active": true, "kinetic_energy": "S 77%, Y 23%"}, {"frequency_cm-1": 195, "symmetry": "Ag", "relative_intensity": null, "raman_active": true, "kinetic_energy": "S 96%"}, {"frequency_cm-1": 195, "symmetry": "Bg", "relative_intensity": null, "raman_active": true, "kinetic_energy": "S 85%, Y 15%"}, {"frequency_cm-1": 196, "symmetry": "Bu (⊥ b)", "relative_intensity": 30, "raman_active": false, "kinetic_energy": "S 69%, Cr 17%"}, {"frequency_cm-1": 199, "symmetry": "Au (∥ b)", "relative_intensity": 6, "raman_active": false, "kinetic_energy": "S 83%"}, {"frequency_cm-1": 203, "symmetry": "Bu (⊥ b)", "relative_intensity": 43, "raman_active": false, "kinetic_energy": "S 44%, Sc 28%, Cr 23%"}, {"frequency_cm-1": 220, "symmetry": "Bu (⊥ b)", "relative_intensity": 21, "raman_active": false, "kinetic_energy": "S 44%, Sc 27%, Cr 16%"}, {"frequency_cm-1": 220, "symmetry": "Bg", "relative_intensity": null, "raman_active": true, "kinetic_energy": "S 84%, Y 16%"}, {"frequency_cm-1": 223, "symmetry": "Au (∥ b)", "relative_intensity": 20, "raman_active": false, "kinetic_energy": "S 49%, Sc 30%, Cr 19%"}, {"frequency_cm-1": 228, "symmetry": "Au (∥ b)", "relative_intensity": 0, "raman_active": false, "kinetic_energy": "S 40%, Sc 33%, Y 18%"}, {"frequency_cm-1": 234, "symmetry": "Bu (⊥ b)", "relative_intensity": 10, "raman_active": false, "kinetic_energy": "S 35%, Sc 24%, Cr 21%"}, {"frequency_cm-1": 234, "symmetry": "Bg", "relative_intensity": null, "raman_active": true, "kinetic_energy": "S 86%"}, {"frequency_cm-1": 253, "symmetry": "Au (∥ b)", "relative_intensity": 100, "raman_active": false, "kinetic_energy": "Cr 41%, S 40%"}, {"frequency_cm-1": 254, "symmetry": "Ag", "relative_intensity": null, "raman_active": true, "kinetic_energy": "S 96%"}, {"frequency_cm-1": 266, "symmetry": "Bu (⊥ b)", "relative_intensity": 36, "raman_active": false, "kinetic_energy": "S 45%, Cr 33%, Sc 20%"}, {"frequency_cm-1": 269, "symmetry": "Ag", "relative_intensity": null, "raman_active": true, "kinetic_energy": "S 95%"}, {"frequency_cm-1": 271, "symmetry": "Au (∥ b)", "relative_intensity": 13, "raman_active": false, "kinetic_energy": "S 43%, Sc 32%, Cr 20%", "motion": "stretches Sc–S"}, {"frequency_cm-1": 278, "symmetry": "Bu (⊥ b)", "relative_intensity": 23, "raman_active": false, "kinetic_energy": "Cr 38%, S 36%, Sc 19%", "motion": "stretches Cr–S"}, {"frequency_cm-1": 283, "symmetry": "Bg", "relative_intensity": null, "raman_active": true, "kinetic_energy": "S 95%"}, {"frequency_cm-1": 284, "symmetry": "Ag", "relative_intensity": null, "raman_active": true, "kinetic_energy": "S 90%"}, {"frequency_cm-1": 287, "symmetry": "Bu (⊥ b)", "relative_intensity": 5, "raman_active": false, "kinetic_energy": "S 43%, Sc 33%, Cr 22%", "motion": "stretches Sc–S"}, {"frequency_cm-1": 289, "symmetry": "Ag", "relative_intensity": null, "raman_active": true, "kinetic_energy": "S 99%", "motion": "stretches Cr–S and Sc–S"}, {"frequency_cm-1": 292, "symmetry": "Bg", "relative_intensity": null, "raman_active": true, "kinetic_energy": "S 99%", "motion": "stretches Cr–S and Sc–S"}, {"frequency_cm-1": 298, "symmetry": "Au (∥ b)", "relative_intensity": 45, "raman_active": false, "kinetic_energy": "S 54%, Sc 24%, Cr 19%", "motion": "stretches Sc–S and Cr–S"}, {"frequency_cm-1": 302, "symmetry": "Bu (⊥ b)", "relative_intensity": 6, "raman_active": false, "kinetic_energy": "S 74%", "motion": "stretches Cr–S and Sc–S"}, {"frequency_cm-1": 305, "symmetry": "Ag", "relative_intensity": null, "raman_active": true, "kinetic_energy": "S 99%"}, {"frequency_cm-1": 308, "symmetry": "Au (∥ b)", "relative_intensity": 51, "raman_active": false, "kinetic_energy": "S 67%, Sc 22%", "motion": "stretches Sc–S and Cr–S"}, {"frequency_cm-1": 308, "symmetry": "Au (∥ b)", "relative_intensity": 6, "raman_active": false, "kinetic_energy": "S 68%, Cr 22%", "motion": "stretches Cr–S and Sc–S"}, {"frequency_cm-1": 311, "symmetry": "Bu (⊥ b)", "relative_intensity": 71, "raman_active": false, "kinetic_energy": "S 80%", "motion": "stretches Cr–S"}, {"frequency_cm-1": 311, "symmetry": "Bg", "relative_intensity": null, "raman_active": true, "kinetic_energy": "S 94%"}, {"frequency_cm-1": 314, "symmetry": "Bu (⊥ b)", "relative_intensity": 43, "raman_active": false, "kinetic_energy": "S 73%, Sc 16%", "motion": "stretches Sc–S"}, {"frequency_cm-1": 318, "symmetry": "Au (∥ b)", "relative_intensity": 2, "raman_active": false, "kinetic_energy": "S 64%, Cr 21%", "motion": "stretches Cr–S"}, {"frequency_cm-1": 321, "symmetry": "Au (∥ b)", "relative_intensity": 0, "raman_active": false, "kinetic_energy": "S 75%, Cr 18%", "motion": "stretches Cr–S and Sc–S"}, {"frequency_cm-1": 325, "symmetry": "Bu (⊥ b)", "relative_intensity": 46, "raman_active": false, "kinetic_energy": "S 75%", "motion": "stretches Cr–S and Sc–S"}, {"frequency_cm-1": 338, "symmetry": "Bg", "relative_intensity": null, "raman_active": true, "kinetic_energy": "S 95%"}, {"frequency_cm-1": 348, "symmetry": "Bg", "relative_intensity": null, "raman_active": true, "kinetic_energy": "S 100%", "motion": "stretches Cr–S and Sc–S"}, {"frequency_cm-1": 359, "symmetry": "Ag", "relative_intensity": null, "raman_active": true, "kinetic_energy": "S 100%", "motion": "stretches Cr–S and Sc–S"}]}, "structure": {"cell": {"a": 6.299, "b": 6.89, "c": 11.112, "beta": 123.37}, "sites": [["Y", "4e", 0.2931, 0.1009, 0.7538], ["Sc", "2a", 0, 0, 0], ["Cr", "2d", 0.5, 0, 0.5], ["S", "4e", 0.1251, 0.0384, 0.2591], ["S", "4e", 0.2491, 0.6801, 0.0642], ["S", "4e", 0.3929, 0.1928, 0.0634]], "relaxed_in": "r²SCAN", "starting_structure": "a calculated one from the Alexandria database"}, "ground_state": {"method": "r²SCAN", "program": "dft", "energy_above_hull_meV_per_atom": 18, "magnetic_order": "antiferromagnetic"}, "notes_on_the_results": {"notes": ["HSE06 gave no electronic permittivity. One of its runs stopped before its end. So PBEsol stood in for HSE06, with a U of 2.8 eV on Cr. In our tests PBEsol+U's value was 8 to 34% above HSE06's in seven magnets, and 81% in one with a narrow gap, so it doesn't compare well with another crystal's in HSE06.", "The Born charges, as means over directions and each element's atoms, are 3.97 for Y, 4.45 for Sc, 2.92 for Cr and −2.55 for S. A line's dipole needn't follow from the mean Born charges, since their principal values run from −3.62 to −1.57 for S.", "The remaining notes are on the crystal's structure and ground state.", "Without a U, the gap in r²SCAN of a compound with moments on an open d shell can be several times too narrow."]}, "run_times": {"this_property": ["r²SCAN finite-difference Γ-point phonons with their ground state (40 atoms, 32 k-points, spin-polarised): 76 min on 16 vCPUs (AMD EPYC).", "r²SCAN single point with Berry-phase polarisation, 61 runs (40 atoms, 72 k-points, spin-polarised): 64 s to 6.5 min each on 16 vCPUs, summing to 2.9 h.", "HSE06 single point (40 atoms, 12 k-points, spin-polarised): 92 s on 16 vCPUs (AMD EPYC).", "HSE06 DFPT permittivity and Born charges with their ground state, unfinished (40 atoms, 12 k-points, spin-polarised): 10 h on 32 vCPUs (Intel Xeon).", "PBEsol+U single point (40 atoms, 12 k-points, spin-polarised): 41 s on 4 vCPUs (Intel Xeon).", "PBEsol+U single point (40 atoms, 48 k-points, spin-polarised): 20 s on 16 vCPUs (AMD EPYC).", "PBEsol+U single point with band energies, 3 runs (40 atoms, 48 k-points, spin-polarised): from 73 s (bands at 8 k-points) to 2.8 min (bands at 59 k-points) on 16 vCPUs (Intel Xeon), summing to 5.6 min.", "PBEsol+U DFPT permittivity and Born charges with their ground state (40 atoms, 32 k-points, further k-points of its own for the field's response, spin-polarised): 9.9 min on 16 vCPUs (Intel Xeon).", "Together these used 391 vCPU-hours."]}}